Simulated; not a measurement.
{"formula": "NaSr3SbO6", "space_group": "R-3c", "property": "refractive index and optical absorption", "method": {"name": "r²SCAN by independent particles, moved to HSE06's gap, without excitons, local fields, phonons or spin–orbit coupling", "program": "dft", "known_error": "In our tests on 54 crystals with direct gaps over 1.2 eV, it missed the refractive index measured below the gap by 3% on average, while Abbe numbers were about a quarter too high, and absorption near the edge was often only half the measured."}, "notes": ["If p, d or f levels of Sb form a band edge, spin–orbit coupling mixes them, which can brighten a weak or forbidden transition, though not one that parity forbids.", "The remaining notes are on the crystal's structure and ground state.", "The gap in r²SCAN is typically 20 to 30% too narrow, by our tests."], "values": {"refractive_index_at_long_wavelengths": 1.81, "electronic_permittivity": 3.26, "refractive_index_at_589_nm": 1.83, "refractive_index_at_589_nm_by_polarisation": {"across c": 1.83, "along c": 1.82}, "birefringence_at_long_wavelengths": 0.009, "birefringence_at_589_nm": 0.01, "abbe_number": 45, "onset_of_direct_absorption_at_1_per_μm_eV": 5.27, "onset_above_band_gap_eV": 0.45, "onset_of_direct_absorption_at_10_per_μm_eV": 5.95, "direct_absorption_at_589_nm_per_μm": 0, "efficiency_of_an_ideal_solar_cell_0.5_μm_thick_by_direct_absorption_percent": 0.0}, "structure": {"cell": {"a": 9.777, "c": 11.587}, "sites": [["Na", "6a", 0, 0, 0.25], ["Sr", "18e", 0.3511, 0, 0.25], ["Sb", "6b", 0, 0, 0], ["O", "36f", 0.0249, 0.179, 0.4002]], "relaxed_in": "r²SCAN", "starting_structure": "a calculated one from the Materials Project"}, "ground_state": {"method": "r²SCAN", "program": "dft", "energy_above_hull_meV_per_atom": 0, "magnetic_order": "none"}, "notes_on_the_results": {"notes": ["Every transition is moved up by 1.02 eV, which makes the least direct gap 5.04 eV, as in HSE06. The band gap in HSE06 is 4.82 eV, and without phonons nothing is absorbed between the two.", "The transition across r²SCAN's least direct gap, at Γ, is forbidden or nearly so: its Kane energy 2|p|²/m is under 0.01 eV. The first transition at that point whose mean Kane energy is 1 eV or more lies 0.23 eV higher.", "The polarisations' onsets lie close together: their spread, from where one reaches 1 per μm to where all do, is 0.02 eV.", "Up to 12 eV, the mean ε₂, smoothed, has a peak of 5.9 at 10.1 eV.", "The onsets share the error of HSE06's gap. In our tests on crystals other than halides to which it gave 4 to 6 eV, HSE06 missed 14 measured band gaps by 0.4 eV on average, nearly always too narrow, and 28 edges of absorption by as much, either way."]}, "run_times": {"this_property": ["HSE06 single point with band energies (22 atoms, 3×3×3 k-mesh, bands at 3 k-points): 30 s on 16 vCPUs (AMD EPYC).", "r²SCAN single point with independent-particle optics, 2 runs (22 atoms, 54 k-points): 23 s (1 k-point for the optics, 69 empty bands) and 13 min (98 empty bands) on 4 vCPUs (AMD EPYC).", "Together these used 62 vCPU-minutes."]}}